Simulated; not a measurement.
{"formula": "NaCeZrS4", "space_group": "Imma", "property": "band gap", "method": {"name": "HSE06, without phonons or spin–orbit coupling", "program": "dft", "known_error": "We have no test on such magnets, and in our tests on 44 magnetic insulators of 3d metals HSE06 missed the measured gap by 0.7 eV on average."}, "notes": ["The remaining notes are on the crystal's structure and ground state.", "r²SCAN leaves the 4f electron of trivalent Ce at the Fermi level, which can make an insulator a metal. A partly filled 4f shell has several states in r²SCAN, and a calculation can end in one that is up to 0.1 eV per atom above the lowest.", "r²SCAN+rVV10 can give a metal moments that are too large, or that the real one lacks, and can choose the wrong order."], "caution": "The crystal's structure or ground state is in some doubt; see the notes after the results.", "structure": {"cell": {"a": 7.606, "b": 8.373, "c": 11.446}, "sites": [["Na", "4e", 0, 0.25, 0.635], ["Ce", "4a", 0, 0, 0], ["Zr", "4c", 0.25, 0.25, 0.25], ["S", "8h", 0, 0.0381, 0.2477], ["S", "8i", 0.2447, 0.25, 0.0268]], "relaxed_in": "r²SCAN+rVV10", "starting_structure": "a calculated one from the Alexandria database"}, "values": {"band_gap_eV": 1.85, "gap_type": "direct", "valence_top_at": "Γ", "conduction_bottom_at": "Γ", "least_direct_gap_eV": 1.85}, "ground_state": {"method": "r²SCAN+rVV10", "program": "dft", "energy_above_hull_meV_per_atom": 101, "band_gap_eV": 0.0, "magnetic_order": "ferromagnetic", "kind_of_order_is_decided_in_this_method": false}, "notes_on_the_results": {"notes": ["Both edges belong to the majority spin.", "The structure was relaxed as a metal's, since r²SCAN+rVV10 leaves it no gap.", "The remaining notes are on the crystal's structure and ground state.", "The magnetic order is undecided, since the lowest states are too close to rank with confidence."]}, "run_times": {"this_property": ["HSE06 single point with band energies (14 atoms, 48 k-points, bands at 5 k-points, spin-polarised): 15 min on 16 vCPUs (Intel Xeon)."]}}